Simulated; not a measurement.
{"formula": "Ba3Sr3In2Ga", "space_group": "P-62m", "property": "electric field gradients and quadrupole couplings", "method": {"name": "r²SCAN", "program": "dft", "known_error": "In our tests on 74 crystals, none a known magnet or with a U, 83 quadrupole couplings lay typically 10% from the measured ones, but small ones can be far off, and in four salts with nearly degenerate d orbitals Fe's Mössbauer splittings were mostly 1.6 to 3 times too large."}, "notes": ["The gradients are for atoms at rest. Vzz is the tensor's principal value of largest size. A coupling is the size of eQVzz/h, for the isotope's tabulated quadrupole moment Q (Stone, IAEA, INDC(NDS)-0833, 2021).", "Spin–orbit coupling is left out, which can move the gradients at and beside In. In our tests it moved some heavy elements' by next to nothing, and Bi's in Bi₂Se₃ by over half.", "The gradients are those of the magnetic state, whose order, uneven filling of the orbitals or slight distortion can give a site a gradient or an asymmetry that the structure's symmetry forbids. Where it makes a site's atoms differ, the largest is given. An NQR line leaves out the hyperfine field of that order, which would split it."], "caution": "Some of these results are doubtful; see the notes after them.", "values": {"sites": {"Ba": {"Vzz_1e21_V_per_m2": -1.96, "asymmetry": 0.39, "isotope": "137Ba", "quadrupole_coupling_size_MHz": 11.2, "highest_NQR_line_MHz": 5.74}, "Sr": {"Vzz_1e21_V_per_m2": 5.22, "asymmetry": 0.02, "isotope": "87Sr", "quadrupole_coupling_size_MHz": 38.5, "highest_NQR_line_MHz": 6.42}, "In": {"Vzz_1e21_V_per_m2": 9.48, "asymmetry": 0.0, "isotope": "115In", "quadrupole_coupling_size_MHz": 177, "highest_NQR_line_MHz": 29.5}, "Ga": {"Vzz_1e21_V_per_m2": 2.55, "asymmetry": 0.0, "Vzz_axis": "along c", "isotope": "69Ga", "quadrupole_coupling_size_MHz": 10.6, "highest_NQR_line_MHz": 5.28}}}, "structure": {"cell": {"a": 9.449, "c": 4.89}, "sites": [["Ba", "3f", 0.2484, 0, 0], ["Sr", "3g", 0.5887, 0, 0.5], ["In", "2c", "1/3", "2/3", 0], ["Ga", "1b", 0, 0, 0.5]], "relaxed_in": "r²SCAN", "starting_structure": "a calculated one from the Alexandria database"}, "ground_state": {"method": "r²SCAN", "program": "dft", "energy_above_hull_meV_per_atom": 82, "magnetic_order": "ferromagnetic"}, "notes_on_the_results": {"notes": ["By Löwdin's projections, Ga's p orbital along the axis of Vzz holds 0.68 electrons, and the two across it 0.88 each on average. These counts move charge from anions to cations, so they compare only between sites with like neighbours, and to about 0.03 electron. In our tests an imbalance of under 0.2 electron followed the gradient poorly.", "At Ba, Sr and In, a coarser mesh of k-points may change the gradient by up to a quarter, or by 0.04 × 10²¹ V/m² where it is small.", "The remaining notes are on the crystal's structure and ground state.", "DFT often gives a metal weak moments that the real one lacks, so this one's may not be real."]}, "run_times": {"this_property": ["r²SCAN single point with electric field gradients, 2 runs (9 atoms, spin-polarised): 46 s (637 k-points) and 62 s (1,377 k-points) on 16 vCPUs (AMD EPYC).", "r²SCAN single point (9 atoms, 324 k-points, spin-polarised): 27 s on 16 vCPUs (AMD EPYC).", "Together these used 36 vCPU-minutes."]}}